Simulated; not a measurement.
{"formula": "Hf2ON2", "space_group": "I4/mmm", "property": "Seebeck coefficient against doping and temperature", "of": {"carriers": "electrons"}, "method": {"name": "Boltzmann equation at a constant relaxation time, on r²SCAN's bands with spin–orbit coupling", "program": "The DFT code and BoltzTraP2 26.3.1"}, "notes": ["BoltzTraP2 interpolated the bands from 607 k-points that symmetry leaves distinct, and misses further points near the edges by about 1 meV.", "Each mass is that of one parabolic band with as many electrons and the same conductivity or Seebeck coefficient.", "While one sign of carrier conducts, the coefficient depends on how the relaxation time changes with energy, and not on its length. The second set of values has scattering in proportion to the density of states, which in doped crystals missed measurements by more, nearly always falling short, and sometimes had the wrong sign.", "The highest power factor is sought among the dopings of 10¹⁷ to 10²¹ per cm³ that give the coefficient the carriers' own sign, and leave the Fermi level within 0.5 eV of the gap.", "Doping only moves the Fermi level in the static crystal's bands, which is crude at 10²¹ per cm³. Phonon drag and polarons are left out, and whether the crystal can be so doped or so heated isn't calculated.", "The remaining notes are on the crystal's structure and ground state.", "The gap in r²SCAN is typically 20 to 30% too narrow, by our tests."], "caution": "Some of these results are doubtful; see the notes after them.", "structure": {"cell": {"a": 3.991, "c": 10.852}, "sites": [["Hf", "4e", 0, 0, 0.179], ["O", "2a", 0, 0, 0], ["N", "4d", 0, 0.5, 0.25]], "relaxed_in": "r²SCAN", "starting_structure": "a calculated one from the Open Quantum Materials Database"}, "values": {"net_doping_per_cm3": [1e+18, 1e+19, 1e+20, 1e+21], "seebeck_coefficient_microvolt_per_K": {"300 K": [-495, -299, -113, -14], "600 K": [-563, -365, -170, -29], "900 K": [-600, -402, -205, -44]}, "seebeck_coefficient_with_scattering_by_density_of_states_microvolt_per_K": {"300 K": [-460, -268, -104, -10], "600 K": [-546, -349, -159, -19], "900 K": [-586, -388, -193, -28]}, "seebeck_coefficient_by_axis_microvolt_per_K": {"a": {"300 K": [-496, -299, -113, -14], "600 K": [-563, -365, -170, -29], "900 K": [-600, -402, -205, -44]}, "c": {"300 K": [-415, -216, -27, -25], "600 K": [-472, -273, -75, -208], "900 K": [-517, -321, -133, -448]}}, "conductivity_over_relaxation_time_1e18_per_ohm_m_s": {"300 K": [0.076, 0.76, 7.4, 57], "600 K": [0.073, 0.72, 7.1, 57], "900 K": [0.07, 0.7, 6.8, 56]}, "conductivity_over_relaxation_time_by_axis_1e18_per_ohm_m_s": {"a": {"300 K": [0.11, 1.1, 11, 85], "600 K": [0.11, 1.1, 11, 85], "900 K": [0.1, 1.0, 10, 84]}, "c": {"300 K": [0.00059, 0.0053, 0.024, 0.025], "600 K": [0.00028, 0.0027, 0.016, 0.035], "900 K": [0.00018, 0.0017, 0.012, 0.13]}}, "fermi_level_above_the_conduction_band_bottom_eV": {"300 K": [-0.08, -0.02, 0.07, 0.47], "600 K": [-0.22, -0.1, 0.05, 0.47], "900 K": [-0.37, -0.19, 0.01, 0.47]}, "conductivity_mass_in_electron_masses": {"300 K": [0.37, 0.37, 0.38, 0.5], "600 K": [0.39, 0.39, 0.4, 0.5], "900 K": [0.4, 0.4, 0.41, 0.5]}, "seebeck_mass_in_electron_masses": {"300 K": [1.0, 1.0, 0.9, 0.47], "600 K": [0.86, 0.85, 0.79, 0.48], "900 K": [0.76, 0.76, 0.72, 0.5]}, "highest_power_factor_over_relaxation_time_1e10_W_per_m_K2_s": {"300 K": 10, "600 K": 20, "900 K": 30}, "doping_at_that_power_factor_per_cm3": {"300 K": 5e+19, "600 K": 1e+20, "900 K": 2e+20}, "seebeck_coefficient_at_that_power_factor_microvolt_per_K": {"300 K": -163, "600 K": -170, "900 K": -170}, "gap_of_these_bands_eV": 2.35}, "ground_state": {"method": "r²SCAN", "program": "dft", "energy_above_hull_meV_per_atom": 46, "magnetic_order": "none"}, "notes_on_the_results": {"notes": ["The bands have a gap of 2.35 eV, against a gap of 2.35 eV without spin–orbit coupling.", "Within 0.3 eV of their bottom, the conduction bands have minima at Γ (one valley).", "The values without an axis are for grains of all orientations side by side. It can conduct under 5% as well along c as it does at best, so the coefficient there is of little use.", "The remaining notes are on the crystal's structure and ground state.", "The crystal's relaxation began in space group C2/m with 5 atoms in the primitive cell, and ended within 0.03 Å of the higher symmetry of space group I4/mmm.", "The crystal lies 46 meV per atom above another structure of this formula, one from the Materials Project in space group P1."], "on_the_method": {"known_error": "In our only tests with gaps over 1 eV in r²SCAN, on three oxides and TiCoSb, whose gaps reach 2.2 eV, it fell short of all 14 measured coefficients, typically by a third."}}, "run_times": {"this_property": ["r²SCAN+SOC single point with band energies, 3 runs (5 atoms, 128 k-points): from 8 s (bands at 102 k-points) to 17 s (bands at 291 k-points) on 16 vCPUs (AMD EPYC), summing to 40 s.", "BoltzTraP2, band interpolation and Boltzmann transport (5 atoms, 4 bands, 607 irreducible k-points): 6 s on 4 vCPUs (AMD EPYC).", "BoltzTraP2, band interpolation and search for valleys (5 atoms, 4 bands, 607 irreducible k-points): 5 s on 4 vCPUs (Intel Xeon).", "Together these used 11 vCPU-minutes."]}}